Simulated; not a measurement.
{"defect": "interstitial F", "place": "8.8 Å from the electrode's outer plane at interface 1, in the amorphous HfO₂", "stack": "amorphous HfO₂ between TiN(001) electrodes with 5.2 more O per nm²", "series": ["Interstitial F, in a stack of amorphous HfO₂ between TiN(001) electrodes with 5.2 more O per nm², by its depth", "Interstitials in the middle of the oxide, in a stack of amorphous HfO₂ between TiN(001) electrodes with 5.2 more O per nm², by the element", "Interstitial F in the middle of the oxide, for amorphous HfO₂ between electrodes, by the electrode"], "model": "The clean cell has 301 atoms and an area of 116 Å², with sides of 10.8 and 10.8 Å. It repeats the electrode and the oxide with no vacuum, so it's a shorted capacitor with two interfaces, whose outer planes of metal are 20.0 Å apart. The electrode is 5 atomic planes of rock-salt TiN(001). It has r²SCAN's lattice. The oxide has 6 O atoms beyond its formula for each interface. So thin a glass lies partly in layers along the electrodes. In r²SCAN this glass's bands lie about 0.3 eV higher in its middle than near its faces, which a charged defect feels, and which the given edges average out. The learned potential PET-MAD melted the oxide and cooled it over 19 ps to its bulk's density, with springs that kept the electrode whole and the layers from mixing. r²SCAN took the lowest of 3 such stacks, tried 14 local disturbances on it (none of the last round lowered it by over 0.06 eV), and relaxed its atoms and period. It is one model, and a real interface has many structures. A barrier comes from a straight line through the oxide's inner potentials, extended towards the metal, though in a glass they can bend. ", "method": "Plane-wave PAW DFT, with waves that fade out about a cutoff of 510 eV and end at 561, a shifted 2×2×1 k-mesh and 0.2 eV of Gaussian smearing, extrapolated to none. The meta-GGA r²SCAN and the screened hybrid HSE06 each relaxed all the atoms, and the meta-GGA LAK is a single point on r²SCAN's structures. Each functional's last run had a search for lower electronic states, and a free spin unless a note says otherwise. A hybrid gives the oxide the widest gap of these, and is the least suited to the metal. The learned potential PET-MAD relaxed 26 starts at this site. r²SCAN relaxed 3 of the resulting forms, and then the lowest with its ions moved as for a higher and a lower charge. HSE06 began from r²SCAN's lowest, from any near rival of another charge, and with those moves if a level lay near the Fermi level. Before r²SCAN's lowest form was chosen, another learned potential relaxed 64 distortions of the best so far, which gave no new form to try. The lattice is the clean stack's. Every formation energy includes r²SCAN's step to a 4×4×1 mesh, which is −0.07 eV. The oxide's band edges are its bulk's in the same functional, lined up by the potential at its inner atoms. A glass's lie in the tails of its bands. The cell is neutral, so any charge on the defect comes from the electrodes, whose Fermi level sets it. Every value is for this cell's 8.6 × 10¹³ defects per cm², with no correction to a lone defect. Inside the oxide that density favours smaller charges, lowers a positive defect's levels and raises a negative one's. No value has vibrations or temperature.", "known_errors": "Against 10 measured barriers for electrons, in stacks with stoichiometric interfaces, HSE06 was 1.34 eV off on average (42% of their size), mostly too low. That failed our check, as it did no better between like cases than predicting no change. Against 8 measured barriers for electrons, in stacks with oxidised interfaces, HSE06 was 0.80 eV off on average (25% of their size), mostly too low. That failed our check, as it did no better between like cases than predicting no change. A defect's shift of the barrier had the measured sign in 9 of 9 cases in HSE06, as a median over sites, though 7 of those medians were under 0.1 eV. No formation energy or size of a shift was checked. Where this model's barriers differ from a real gate's, a defect inside the oxide can take another charge there, and its energy differs by about its charge times that. In r²SCAN, doubling the cell's area (at one k-point) lowered the formation energies of charged defects inside the oxide by 0.07 to 0.21 eV in HfO₂ (four cases, averaging 3.5% of their mean size) and by 0.4 to 0.5 eV in SiO₂ (three, 23%). It moved two in amorphous Al₂O₃ by −0.1 and +0.7 eV, the second of which had rebuilt the small cell's glass, and two at an interface by up to 0.06 eV. A harder search, from other random starts, agreed within 0.02 eV in 22 of 23 sampled cases, and lowered one O vacancy in a glass by 1.4 eV (23%). Both used only PET-MAD. Further starts from another learned potential lowered 5 of 50 cases by over 0.1 eV, by a median of 0.4 eV (19%) and up to 4.8, and the method says whether this case had those. No search annealed, so a lower form can still be missed, above all in a glass.", "notes": ["Only places within 3 to 4 Å of one void were tried, and in a glass a search from 1 Å away has ended half an eV apart."], "conventions": "A formation energy exchanges atoms with F₂ molecules. Edges and peaks count from the Fermi level, and the near atoms' places from the defect, with z rising through the oxide from interface 1 to 2. The barrier runs from the Fermi level to the oxide's conduction edge, and HSE06's is for its own relaxed stack. The bands' shift fades towards a far electrode because the two are shorted. A peak is one in the density of Kohn–Sham states on the oxide's atoms near the defect, between −5 and +2.8 eV, and isn't a charge transition level. An orbital of both spins that lay wholly on those atoms would count as two states. The defect's charge state counts from the clean site, and is inferred from the count of electrons, the spin and the electrode's gain of Bader electrons, where those agree. Other charge states are given if they were found within 0.7 eV in r²SCAN, or 0.35 in HSE06. The electrode's gain is a tenth to four fifths of the charge, since the oxide's polarisation offsets part of it, and its outer layer can take part.", "formation_energy_eV": {"HSE06": -3.06, "LAK": -3.36, "r²SCAN": -3.3}, "inferred_charge_state": {"HSE06": "−1", "LAK": "−1", "r²SCAN": "−1"}, "agreement_of_the_functionals": {"formation_energy": "the same sign in all, with a spread of 0.30 eV, or 9% of its mean size"}, "relaxed_structure": {"HSE06": {"bonds_angstrom": {"F302": {"Hf245": 2.05, "Hf288": 2.29}}, "new_bonds_between_host_atoms_angstrom": {"O234–Hf267": 2.75, "O239–Hf270": 2.54}, "largest_move_of_a_host_atom_angstrom": {"within 5 Å": 0.52, "beyond": 0.14}, "near_atoms_angstrom": {"F302": [0.0, 0.0, 0.0], "Hf245": [1.66, -1.17, 0.24], "Hf288": [0.63, 2.19, -0.29], "O234": [2.26, 0.85, 0.25], "O138": [-1.32, 2.0, 0.56], "O246": [0.91, -1.83, -1.63], "O224": [0.97, 1.16, -2.24], "O151": [0.61, -2.01, 1.84], "O143": [-1.02, 0.06, 2.77], "O178": [0.99, 2.25, 1.97], "O227": [-2.24, -1.86, 1.25], "O214": [-2.26, -1.95, -1.82], "Hf284": [-1.06, 2.07, 2.61], "O264": [-2.34, 0.91, -2.45], "O253": [-0.74, 2.97, -1.9], "Hf150": [-2.6, 2.49, -0.88], "O169": [-0.45, -3.67, -0.22]}}, "r²SCAN": {"bonds_angstrom": {"F302": {"Hf245": 2.05, "Hf288": 2.29}}, "new_bonds_between_host_atoms_angstrom": {"O234–Hf267": 2.75}, "largest_move_of_a_host_atom_angstrom": {"within 5 Å": 0.52, "beyond": 0.12}}}, "other_minima_without_the_electronic_search": {"r²SCAN": [{"eV_higher": 0.33, "bonded_to": "three Hf"}]}, "electrons": {"HSE06": {"oxide_edges_nearest_the_defect_in_the_clean_stack_eV": {"valence": -2.77, "conduction": 2.78}, "those_edges_as_the_layer_of_defects_shifts_them_eV": {"valence": -2.46, "conduction": 3.1}, "peaks_that_it_adds_in_that_gap": "none found", "bader_electrons_gained_by_the_electrode": -0.32, "bader_charges": {"F302": -0.78, "Hf245": 2.79, "Hf288": 2.8}, "their_changes_from_the_clean_stack": {"Hf245": 0.04, "Hf288": 0.04}, "spin_on_the_near_atoms_muB": 0.0, "shift_of_the_oxide's_bands_eV_by_distance_from_that_interface": {"4 Å": 0.17, "7 Å": 0.29, "10 Å": 0.31, "13 Å": 0.26, "16 Å": 0.16}}, "LAK": {"oxide_edges_nearest_the_defect_in_the_clean_stack_eV": {"valence": -2.05, "conduction": 2.53}, "those_edges_as_the_layer_of_defects_shifts_them_eV": {"valence": -1.74, "conduction": 2.85}, "peaks_that_it_adds_in_that_gap": "none found", "bader_electrons_gained_by_the_electrode": -0.32, "bader_charges": {"F302": -0.78, "Hf245": 2.79, "Hf288": 2.81}, "their_changes_from_the_clean_stack": {"Hf245": 0.04, "Hf288": 0.03}, "spin_on_the_near_atoms_muB": 0.0, "shift_of_the_oxide's_bands_eV_by_distance_from_that_interface": {"4 Å": 0.17, "7 Å": 0.29, "10 Å": 0.31, "13 Å": 0.26, "16 Å": 0.16}}, "r²SCAN": {"oxide_edges_nearest_the_defect_in_the_clean_stack_eV": {"valence": -1.97, "conduction": 2.48}, "those_edges_as_the_layer_of_defects_shifts_them_eV": {"valence": -1.67, "conduction": 2.78}, "peaks_that_it_adds_in_that_gap": "none found", "bader_electrons_gained_by_the_electrode": -0.3, "bader_charges": {"F302": -0.77, "Hf245": 2.74, "Hf288": 2.76}, "their_changes_from_the_clean_stack": {"Hf245": 0.04, "Hf288": 0.04}, "spin_on_the_near_atoms_muB": 0.0, "shift_of_the_oxide's_bands_eV_by_distance_from_that_interface": {"4 Å": 0.16, "7 Å": 0.28, "10 Å": 0.3, "13 Å": 0.25, "16 Å": 0.16}}}, "run_times": ["search of the defect's forms with the learned potential PET-MAD (302 atoms): 324 s on 16 vCPUs (Intel Xeon).", "relaxation with r²SCAN (301 atoms): 154 s on 16 vCPUs (AMD EPYC).", "single point with r²SCAN, 3 runs (301 to 302 atoms): 286 to 4,835 s each on 32 vCPUs (AMD EPYC, Intel Xeon).", "relaxation with r²SCAN, 5 runs (302 atoms): 344 to 3,154 s each on 32 vCPUs (AMD EPYC, Intel Xeon).", "relaxations with a learned potential, and not DFT (302 atoms): 14 s on one shared H100.", "single point with r²SCAN (302 atoms): 23 s on one H100.", "single point with HSE06, 2 runs (301 atoms): 248 to 254 s each on one H200.", "relaxation with HSE06 (301 atoms): 49 s on one H200.", "relaxation with HSE06 (302 atoms): 81 s on one H100.", "single point with HSE06 (302 atoms): 264 s on one H100.", "single point with LAK (301 atoms): 704 s on 32 vCPUs (AMD EPYC).", "single point with LAK (302 atoms): 59 s on one H100."]}